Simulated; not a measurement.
{"formula": "K3GeSe3", "space_group": "C2/m", "property": "lattice thermal conductivity", "of": {"temperature_K": 300}, "method": {"name": "the phonons' Boltzmann equation with three-phonon, four-phonon and isotope scattering, and wave-like tunnelling between branches, on forces from r²SCAN+rVV10", "program": "The DFT code, phono3py 4.13 and FourPhonon 1.3, with our own scripts for the force constants", "known_error": "In our test of r²SCAN near 300 K on 7 crystals with such strongly damped phonons, it was typically a factor of 1.4 from the measured value, and mostly too low."}, "notes": ["The crystal is taken as perfectly ordered, and any mixing of its elements on one kind of site, as in a solid solution, would usually lower the conductivity, and greatly if their masses differ widely.", "The conductivity is a mean over directions, for the perfect lattice as it is at 0 K, whether or not that survives to this temperature.", "The force constants were fitted to the forces in 100 randomly displaced supercells, with Born charges found by perturbation theory with r²SCAN.", "The strongest bonds set the cubic forces' share, which says little of a loosely held atom.", "The carriers' medians are weighted by the heat that each mode carries, and that of the free path needn't be the product of the other two. These medians follow whichever modes still carry the heat, so more scattering can raise them.", "Branches are counted from the lowest at each wavevector.", "The phonons' mesh has 630 wavevectors, and a listed mode's share of the heat is that of all its equivalent wavevectors together. The modes nearest Γ also stand for the longer waves that the mesh misses, so their shares, and those of the lowest frequencies, depend on the mesh.", "Tunnelling between branches is in the conductivity, and is left out of the shares of the heat and of the medians.", "An element's sites are numbered in the order in which the structure lists them.", "Wavevectors q are in the reciprocal axes of the conventional cell. After ≡ comes the shortest equivalent one.", "The remaining notes are on the crystal's structure and ground state.", "The gap in r²SCAN+rVV10 is typically 20 to 30% too narrow, by our tests."], "caution": "Some of these results are doubtful; see the notes after them.", "values": {"conductivity_W_per_m_K": 0.58, "conductivity_by_axis_W_per_m_K": {"a": 0.58, "b": 0.49, "c": 0.55}, "principal_conductivities_W_per_m_K": [0.49, 0.49, 0.76], "isotopically_pure_conductivity_W_per_m_K": 0.59, "conductivity_in_100_nm_grains_W_per_m_K": 0.53, "conductivity_by_axis_within_one_100_nm_grain_W_per_m_K": {"a": 0.53, "b": 0.45, "c": 0.5}, "frequency_below_which_heat_is_carried_in_100_nm_grains_cm-1": {"50%": 34, "90%": 121}, "percent_of_heat_by_the_lowest_three_branches_in_100_nm_grains": 67, "lattice_thermal_diffusivity_mm2_per_s": 0.45, "isochoric_heat_capacity_MJ_per_m3_K": 1.29, "heat_carriers": {"median_free_path_nm": 7.0, "median_speed_km_per_s": 1.7, "median_lifetime_ps": 3.7, "percent_of_heat_capacity_that_carries_half_the_heat": 1.0}, "frequency_below_which_heat_is_carried_cm-1": {"50%": 29, "90%": 113}, "percent_of_heat_by_frequency_cm-1": {"0 to 20": 29, "20 to 40": 36, "40 to 60": 11, "60 to 80": 5, "80 to 100": 6, "100 to 120": 4, "120 to 140": 2, "140 to 160": 2, "over 160": 4}, "percent_of_heat_by_branch": {"1": 23, "2": 25, "3": 23, "4": 4, "5": 1, "6": 1, "7 to 42": 23}, "modes_that_carry_the_most_heat": [{"branch": 3, "at": "q = (0, 0, 1/9)", "equivalent_wavevectors": 2, "frequency_cm-1": 17, "speed_km_per_s": 3.5, "lifetime_ps": 19, "percent_of_heat": 2.9}, {"branch": 3, "at": "q = (0, 1/5, 0)", "equivalent_wavevectors": 2, "frequency_cm-1": 16, "speed_km_per_s": 2.9, "lifetime_ps": 19, "percent_of_heat": 2.3}, {"branch": 3, "at": "q = (1/7, 1/5, 0)", "equivalent_wavevectors": 4, "frequency_cm-1": 26, "speed_km_per_s": 3.5, "lifetime_ps": 6.4, "percent_of_heat": 1.8}, {"branch": 3, "at": "q = (1/7, 0, 0)", "equivalent_wavevectors": 2, "frequency_cm-1": 24, "speed_km_per_s": 3.9, "lifetime_ps": 7.7, "percent_of_heat": 1.7}, {"branch": 3, "at": "q = (1/7, 0, −1/9)", "equivalent_wavevectors": 2, "frequency_cm-1": 19, "speed_km_per_s": 3.3, "lifetime_ps": 10, "percent_of_heat": 1.6}, {"branch": 2, "at": "q = (1/7, 0, 0)", "equivalent_wavevectors": 2, "frequency_cm-1": 12, "speed_km_per_s": 2.0, "lifetime_ps": 27, "percent_of_heat": 1.5}, {"branch": 2, "at": "q = (1/7, 1/5, −1/9)", "equivalent_wavevectors": 4, "frequency_cm-1": 17, "speed_km_per_s": 2.3, "lifetime_ps": 12, "percent_of_heat": 1.5}, {"branch": 2, "at": "q = (0, 1/5, 1/9)", "equivalent_wavevectors": 4, "frequency_cm-1": 14, "speed_km_per_s": 2.2, "lifetime_ps": 14, "percent_of_heat": 1.5}], "heat_capacity_weighted_anharmonic_linewidth_percent_of_frequency": 5.1, "cubic_forces_at_classical_thermal_displacements_percent_of_harmonic": 24, "four_phonon_percent_of_heat_carrying_phonons_scattering": 12, "tunnelling_percent_of_conductivity": 30}, "structure": {"cell": {"a": 9.008, "b": 12.758, "c": 8.384, "beta": 116.49}, "sites": [["K", "4e", 0.25, 0.25, 0], ["K", "4h", 0, 0.1617, 0.5], ["K", "4i", 0.2887, 0, 0.3189], ["Ge", "4i", 0.3835, 0, 0.8483], ["Se", "4i", 0.1286, 0, 0.8673], ["Se", "8j", 0.0986, 0.3484, 0.3032]], "relaxed_in": "r²SCAN+rVV10", "starting_structure": "a calculated one from the Materials Project"}, "ground_state": {"method": "r²SCAN+rVV10", "program": "dft", "energy_above_hull_meV_per_atom": 0, "magnetic_order": "none"}, "notes_on_the_results": {"notes": ["The direction of the lowest principal value lies along b.", "The conductivity would be 10% higher without four-phonon scattering, and 1% lower in the relaxation-time approximation.", "Our own correction for the longest sound waves, which phono3py's mesh samples poorly, gives 9% of the conductivity.", "The grains' walls are taken to scatter every phonon. The conductivity in grains includes 0.18 W/(m K) of tunnelling, which was calculated again with the walls' scattering added to the modes' widths. The values by axis within one grain include tunnelling.", "Tunnelling isn't calculated again for the mean values without four-phonon scattering and with one isotope of each element, but is held at 0.18 W/(m K).", "By the fitted force constants, the lowest optical mode at Γ is 50 cm⁻¹, with 85% of its kinetic energy on Se (85% on Se2) and 10% on K; and the lowest mode of the waves that double the cell, at q = (1, 0, 1/2) ≡ (0, 1, 1/2), is 5 cm⁻¹, with 50% of its kinetic energy on Se (47% on Se2) and 49% on K (25% on K3 and 24% on K1). Under 40 cm⁻¹ the fit can be off by tens of cm⁻¹, and can hide a weak instability. A mode can be low because its atoms are heavy, so these shares needn't show which atom is held most loosely.", "At 300 K its phonons are strongly damped. Heat then also shifts their frequencies, which is left out, and can change the value by a third or more.", "In its harmonic spectrum, by frozen waves, a mode at Γ or on the zone's boundary is too soft, beside the calculation's noise, to be sure of its frequency or that it's real.", "The remaining notes are on the crystal's structure and ground state.", "Learned potentials relaxed some other structures of this formula and put them higher, and DFT didn't calculate them, so one may still be lower."]}, "run_times": {"this_property": ["Drawing of randomly displaced supercells: 2 s on 4 vCPUs (AMD EPYC).", "r²SCAN+rVV10 single point, 104 runs: from 9 s (42 atoms, 4 k-points) to 36 s (70 atoms, 6 k-points) on 16 vCPUs (AMD EPYC), summing to 33 min.", "r²SCAN DFPT permittivity and Born charges with their ground state (14 atoms, 36 k-points, further k-points of its own for the field's response): 30 s on 16 vCPUs (AMD EPYC).", "phono3py and FourPhonon, phonon Boltzmann transport with three-phonon scattering and randomly sampled four-phonon processes, after a fit of force constants to given forces (14 atoms, 630 three-phonon q-points): 7.5 min on 16 vCPUs (AMD EPYC).", "Together these used 11 vCPU-hours."]}}